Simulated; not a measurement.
{"formula": "CaGa2As2O7", "space_group": "R32", "property": "surface energy and band edges", "of": {"face": "(1 0 -1 1)", "termination": "half a plane of Ca, with O at 0.18 Å beneath it as cut"}, "method": {"name": "r²SCAN on a slab", "program": "dft"}, "notes": ["The cut leaves half of one plane on each side, and a face that ends in a whole plane can have very different values.", "The cut breaks 7.2 Ca–O (2.43 Å) and 4.8 As–O (1.79 Å) bonds per nm², for the two new faces together.", "The slab is bare and stoichiometric. A learned potential (PET-OMat) chose its cut and starting positions, from which r²SCAN relaxed it, with its middle held.", "The remaining notes are on the crystal's structure and ground state.", "The gap in r²SCAN is typically 20 to 30% too narrow, by our tests."], "caution": "Some of these results are doubtful; see the notes after them.", "values": {"surface_energy_J_per_m2": null, "ionisation_energy_eV": null, "electron_affinity_eV": null}, "structure": {"cell": {"a": 5.174, "c": 23.58}, "sites": [["Ca", "3a", 0, 0, 0], ["Ga", "6c", 0, 0, 0.425], ["As", "6c", 0, 0, 0.2317], ["O", "3b", 0, 0, 0.5], ["O", "18f", 0.0264, 0.3103, 0.2704]], "relaxed_in": "r²SCAN", "starting_structure": "a calculated one from the Open Quantum Materials Database", "slab": {"atoms": 120, "thickness_A": 22.0, "surface_cell": {"a": 5.17, "b": 16.0, "gamma": 90.0}}}, "ground_state": {"method": "r²SCAN", "program": "dft", "energy_above_hull_meV_per_atom": 21, "magnetic_order": "none"}, "notes_on_the_results": {"notes": ["More than 3.5 Å below the face, neighbouring atoms move 0.6 Å against each other as the slab relaxes, so it may no longer be a piece of this crystal. So its figures are unreliable, and none is given as a value."], "on_the_method": {"known_error": "None applies, since it gives no value."}}, "run_times": {"this_property": ["The learned potential PET-OMat, first guess at the structure, which DFT may not use (12 atoms): 9 s on 4 vCPUs (AMD EPYC).", "The learned potential PET-OMat, screening and relaxations of candidate slabs, 3 runs (at most 128 atoms): from 86 s (1 face) to 15 min (13 faces) on 16 vCPUs (AMD EPYC), summing to 18 min.", "r²SCAN relaxation in a fixed cell, 6 runs (cell with vacuum): from 18 s (36 atoms, 8 k-points, 5 steps) to 2.1 min (120 atoms, 4 k-points, 15 steps) on 16 vCPUs (AMD EPYC), summing to 4.8 min.", "r²SCAN single point, 9 runs: from 15 s (36 atoms, 12 k-points, cell with vacuum) to 10 min (120 atoms, 42 k-points, cell with vacuum) on 16 vCPUs (AMD EPYC), summing to 17 min.", "r²SCAN single point, 6 runs: from 16 s (12 atoms, 84 k-points) to 38 s (24 atoms, 48 k-points) on 4 vCPUs (AMD EPYC), summing to 2.7 min.", "r²SCAN single point with band energies, 3 runs (cell with vacuum): from 70 s (60 atoms, 12 k-points, bands at 18 k-points) to 3.9 min (120 atoms, 8 k-points, bands at 18 k-points) on 16 vCPUs (AMD EPYC), summing to 7.0 min.", "r²SCAN single point with band energies, 2 runs (12 atoms, bands at 1 k-point): 6 s (32 k-points) and 7 s (49 k-points) on 4 vCPUs (AMD EPYC).", "HSE06 single point with band energies (12 atoms, 32 k-points, bands at 2 k-points): 23 s on 16 vCPUs (AMD EPYC).", "HSE06 single point, 2 runs (6 k-points, cell with vacuum): 55 s (36 atoms) and 94 s (48 atoms) on 16 vCPUs (AMD EPYC).", "Together these used 13 vCPU-hours.", "These runs were for 4 cuts of its faces together."]}}